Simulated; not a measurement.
{"formula": "Ca6Pt5", "space_group": "Immm", "property": "orbital make-up of the electronic states", "method": {"name": "r²SCAN, with Löwdin's projections of the states", "program": "our DFT code", "known_error": "In our tests on 61 crystals, our DFT code and VASP agreed within 0.05 eV on a centre and 1 point on a share nine times in ten, but another choice of orbitals often changes a share by 10 to 60% of itself, and typically moves a centre by 0.1 eV, or by 0.3 for an early metal's d and 0.7 for a metal's p."}, "notes": ["Our DFT code projects the states on free atoms' orbitals, made orthogonal by Löwdin's method, and our own script averages over energy, so counts and shares are approximate.", "A shell's centre is the mean energy of the middle 80% of its filled states, over all its element's atoms, and its marks are the means around their 10% and 90% points. Its count includes its share of the bonds, so a formally empty shell has one too.", "Energies are from the Fermi level, and states are counted down to −12 eV. A shell may have gaps between its marks, so its centre is a mean and needn't be a level. Weight in a distant band can pull a mark far out, and the centre too.", "Densities of states are of both spins, and are converged to about 5%, except beside narrow peaks and in dips. Those at the Fermi level are averaged over about 0.1 eV, so beside a steep edge they take in its tail.", "The empty d shell of Ca is projected on for the shares, and not for the counts.", "The d shell of Ca is wide enough to take in part of the neighbours' states, so its weight at the Fermi level can be too high.", "These states are calculated without spin–orbit coupling, which would split Pt 5d."], "caution": "Some of these results are doubtful; see the notes after them.", "values": {"filled_shells": {"Pt 5d": {"electrons_per_atom": 9.5, "centre_eV": -2.71, "lower_mark_eV": -3.5, "upper_mark_eV": -1.8}}, "states_at_the_fermi_level_per_eV_per_atom": 0.28, "mean_states_per_eV_per_atom_in_ranges_from_the_fermi_level": {"−1.5 to 0 eV": 0.4, "−0.3 to 0 eV": 0.36, "0 to 0.3 eV": 0.22, "0 to 1.5 eV": 0.44}, "shares_at_the_fermi_level_percent": {"Ca 3d": 39, "Pt 5d": 17, "the rest": 44}, "states_at_the_fermi_level_per_eV_per_atom_of_its_element": {"Ca 3d": 0.2, "Pt 5d": 0.1}}, "structure": {"cell": {"a": 4.89, "b": 6.973, "c": 14.688}, "sites": [["Ca", "4g", 0, 0.2483, 0], ["Ca", "8l", 0, 0.2509, 0.3317], ["Pt", "2b", 0, 0.5, 0.5], ["Pt", "4i", 0, 0, 0.1662], ["Pt", "4j", 0.5, 0, 0.3337]], "relaxed_in": "r²SCAN", "starting_structure": "a calculated one from the Alexandria database"}, "ground_state": {"method": "r²SCAN", "program": "our DFT code", "energy_above_hull_meV_per_atom": 38, "magnetic_order": "none"}, "notes_on_the_results": {"notes": ["Within 1.5 eV of the Fermi level the density of states, per eV and atom and averaged over about 0.1 eV, is highest (0.83) at −1.45 eV. It stays above half of that from −1.63 to −1.02 eV, which reaches beyond those 1.5 eV. Within 1.5 eV of the Fermi level it is lowest (0.17) at −0.50 eV.", "The rest of the states lies in shells that aren't named, such as most elements' outer s, or in no orbital, as between the atoms. At the Fermi level it is so large that the named shells are a poor description. Most metals' empty p shells aren't projected on, so their neighbours' counts and shares take in part of that weight."]}, "run_times": {"this_property": ["Our DFT code, r²SCAN single point with density of states, 2 runs (11 atoms, 8×8×8 k-mesh, 14×14×14 k-mesh for the density of states): 49 to 57 s each on 16 vCPUs (AMD EPYC).", "Of these, the runs added for the analysis of the shells (methods run: r²SCAN) used 13 vCPU-minutes.", "Of these, the runs added for the analysis of the Fermi level (methods run: r²SCAN) used 15 vCPU-minutes.", "A calculation may also rest on runs that weren't added for it."]}}